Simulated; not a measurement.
{"step": "Mo(NH)* → Mo* + NH*", "face": "β-Mo₂N(001)", "about": "Part of a network of reactions for the thermal atomic layer deposition of Mo2N on itself. The slab was cut from the crystal at rev-vdW-DF2's lattice (a = 4.244, c = 7.987 Å), and is 10.3 Å thick, with its lowest 67% of atoms held and Mo and N outermost. In rev-vdW-DF2 it had the lowest surface energy of 12 endings with the film's own formula, of 8 low-index faces that aren't polar, each in its smallest cell. In rev-vdW-DF2's tests of this slab with Cl, CO and an adatom, a finer k-mesh than the energies' moved an energy of adsorption by up to 0.03 eV (1.3%), a wider cell (where the site was the same) by 0.01 eV (0.4%), and more held layers by 0.01 eV (0.6%), where the percentages are of those energies' mean size. In rev-vdW-DF2 3.5% of the bulk crystal's phonon modes are imaginary, down to 125i cm⁻¹, so it may distort, though this slab didn't. By that functional's static energies this ending would take up more N wherever the film is stable, so a lone fragment here binds to a face that would probably be partly covered. Vibrations are taken on a rigid slab, so by the reduced mass the stretch of a bond to one of its N, other than H's, can be a quarter or more too low. The film is taken to be this form of the crystal, though it may grow in another, or be amorphous.", "method": "Plane-wave PAW DFT in our DFT code. rev-vdW-DF2 made the structures and vibrations, from starts that learned potentials proposed, and r²SCAN+rVV10, optB88-vdW and RPBE are single points on those structures. optB88-vdW is close kin to rev-vdW-DF2, so their agreement shows little, and RPBE has no dispersion, so it binds large fragments too weakly. A star marks what is adsorbed. Each fragment is alone in its cell on a clean face, where a film that grows is crowded and rough. Energies are electronic, with no zero-point energy unless they say so. The slab is Mo72N36, with its lowest 72 atoms held, in a cell of 1.08 nm² by 27.5 Å, with a dipole correction. Its k-mesh is 2×2 shifted for structures and 3×3 shifted for energies, which are extrapolated from a Gaussian smearing of 0.2 eV. Each energy had a search for lower electronic states. rev-vdW-DF2's also tested for a magnet, and the other methods have spin only where it found one. Wavenumbers are with the slab held still, so by the reduced mass the stretch of a bond to one of its atoms is too low, by up to about half where that atom is much the lighter. Reactants and products are each at their lowest found, and apart, from runs that aren't among those timed here. Atoms count as bonded within 1.22 times the sum of their covalent radii plus 0.1 Å, and hollows of different stacking aren't told apart.", "search": "The learned potential PET-MAD began 18 scans and 40 guesses with the bonds half made, and refined the lowest, which it also tried at 24 other places. Another learned potential climbed from 32 copies of the lowest tops. DFT tried 3 of the lowest paths, and a lower one may exist. Moves between sites and conformers are taken to be faster than the step. One calculator jumped between all these structures, which is the likely cause of any warning on its trajectory's energy.", "known_errors": ["Against 15 barriers of small molecules on Ru, Rh, Ir and NiAl, derived from measurements (three are those of functionals that match molecular beams, one of them RPBE), the mean absolute error was 0.41 eV (46% of the mean size) in rev-vdW-DF2, 0.50 (55%) in r²SCAN+rVV10, 0.35 (39%) in optB88-vdW and 0.16 (18%) in RPBE. On average rev-vdW-DF2 put the 7 from the gas 0.56 eV (77%) too low, the 5 splittings on the surface 0.29 eV (31%) too low and the 3 recombinations 0.28 eV (22%) too high. In rev-vdW-DF2, 29 differences between them of over 0.2 eV (0.87 on average) were 58% off, and 86% had the right sign. So rev-vdW-DF2 missed our pass mark (0.2 eV and 25%, with differences under 50% off and 85% right in sign). RPBE met it. Trends between faces are barely tested. No measured case had a halogen, a precursor or a large ligand, or was on Mo or a silicide.", "In all 26 whole reactions that were checked against tabulated enthalpies (of metal halides, carbonyls and RuO₄), all four methods put the way from the gaseous precursor to the film too far uphill, by a mean 1.6 to 1.9 eV a molecule (47% to 57% of the mean size). Their spread doesn't show this error, and how it's shared among the steps is unknown.", "A random 162 steps were searched again on PET-MAD alone, about three times as hard and from another seed. In rev-vdW-DF2 its top was over 0.1 eV lower (about 14% of a typical barrier) in 24, and that much higher in 11. Only 10 of the lower ones were converged saddles that lead to the products, and those were at most 0.5 eV lower.", "As a test of the program alone, VASP made r²SCAN+rVV10 single points on the same structures for 1099 steps of smaller fragments without spin. Its barriers differed from our DFT code's by a mean 0.004 eV (0.6% of their mean size), and by at most 0.03."], "outcome": "The top is a saddle that was converged on DFT's forces, with a negative curvature along its mode. DFT relaxations from its two sides gave the structures before and after it. Those could stop at 0.05 eV/Å, so either may be a shelf and no true minimum.", "top_above_the_reactants_eV": {"rev-vdW-DF2": 0.89, "r²SCAN+rVV10": 0.85, "optB88-vdW": 0.88, "RPBE": 1.08, "range": "0.23 eV, 25% of their mean size (0.04 eV without RPBE)"}, "reaction_energy_eV": {"rev-vdW-DF2": 0.08, "r²SCAN+rVV10": 0.25, "optB88-vdW": 0.08, "RPBE": 0.26, "range": "0.18 eV, 107% of their mean size (0.17 eV without RPBE)", "signs": "agree"}, "rates": {"about": "By transition-state theory, at kT/h over the highest in free energy of the top and the two sides, with no tunnelling, diffusion or count of equivalent paths. Where two fragments meet, a constant is per site, and is to be multiplied by both coverages. The adsorbate's atoms vibrate harmonically on a rigid slab, with imaginary modes and those under 50 cm⁻¹ raised to that, which understates the entropy of what is loosely bound.", "°C": [200, 300, 400], "forward": {"rev-vdW-DF2_zero_point_change_to_the_top_eV": 0.0, "rev-vdW-DF2_prefactor_over_the_top_at_300_°C_per_s": "1.1e+12", "log10_rate_constant_per_s": {"rev-vdW-DF2": [2.5, 4.2, 5.3], "r²SCAN+rVV10": [2.9, 4.5, 5.6], "optB88-vdW": [2.6, 4.2, 5.4], "RPBE": [0.5, 2.5, 3.9], "range": [2.4, 2.0, 1.7], "range_without_RPBE": [0.4, 0.3, 0.3]}}, "backward": {"rev-vdW-DF2_zero_point_change_to_the_top_eV": -0.01, "rev-vdW-DF2_prefactor_over_the_top_at_300_°C_per_s": "1.0e+12", "log10_rate_constant_per_s": {"rev-vdW-DF2": [3.5, 5.0, 6.0], "r²SCAN+rVV10": [5.7, 6.8, 7.6], "optB88-vdW": [3.6, 5.0, 6.1], "RPBE": [3.4, 4.9, 5.9], "range": [2.3, 1.9, 1.7], "range_without_RPBE": [2.2, 1.8, 1.6]}}}, "in_rev-vdW-DF2": {"apart": {"Mo(NH)*": "Mo to 4 Mo; N to 1 Mo", "Mo*": "Mo to 5 Mo", "NH*": "N to 4 Mo"}, "along_the_path": {"before": {"eV_against_the_top_on_the_structures_mesh": -0.52, "parting_Mo1–N2_Å": 2.08, "bonded": "Mo to 2 Mo and 1 N; N to 2 Mo"}, "top": {"eV_against_the_top_on_the_structures_mesh": 0.0, "parting_Mo1–N2_Å": 2.84, "bonded": "Mo to 3 Mo and 1 N; N to 3 Mo"}, "after": {"eV_against_the_top_on_the_structures_mesh": 0.0, "parting_Mo1–N2_Å": 3.0, "bonded": "Mo to 3 Mo and 1 N; N to 3 Mo"}}, "at_the_top": {"bonds_to_the_slab_Å": {"Mo1–N(s)": [1.96], "Mo1–Mo(s)": [2.25, 2.66, 2.89], "N2–Mo(s)": [2.11, 2.23, 2.28]}, "own_bonds_Å": {"N2–H3": 1.03}, "bader_charge_e": -0.59, "bader_charges_e": {"Mo1": 0.34, "N2": -1.26, "H3": 0.34}, "work_function_eV": {"clean": 4.15, "with_it": 3.75}, "d_band_centre_of_the_bonded_atoms_when_clean_eV": -0.31, "largest_move_of_a_slab_atom_Å": 0.35, "wavenumbers_cm-1": "38 160 265 271 313 425 579 742 3292", "structure_Å": "Mo1 0.00 0.00 1.41; N2 2.67 0.87 1.01; H3 2.89 1.01 2.00; Mo(s) 0.91 -1.08 -0.34; N(s) -0.89 0.80 -0.14; Mo(s) 1.06 1.90 -0.12; Mo(s) -2.19 -0.95 -0.22; Mo(s) 3.81 2.03 -0.33; Mo(s) 3.74 -0.72 -0.23"}}, "doubts": ["Some of these results are doubtful; see the notes after them."], "notes_on_the_results": {"doubts": ["Mo(NH)* had the program's warning on its electronic state: density in vacuum.", "On a rigid slab the saddle has no imaginary mode, so its lowest one is left out of the rates."]}, "run_times": ["a search for a fragment's poses with the learned potential PET-MAD (111 atoms): 225 s on 16 vCPUs (Intel Xeon).", "a search for a step's saddles with the learned potential PET-MAD (111 atoms): 531 s on 16 vCPUs (AMD EPYC).", "rev-vdW-DF2 search for a saddle and its ends in our DFT code, with the learned potential PET-MAD choosing the steps, 2 runs (111 atoms): 575 to 938 s each on 16 vCPUs (AMD EPYC).", "rev-vdW-DF2 relaxation of a slab in our DFT code (108 atoms): 56 s on 16 vCPUs (AMD EPYC).", "rev-vdW-DF2 single point on a slab in our DFT code, with a search for lower electronic states, 3 runs (108 to 111 atoms): 31 to 1,487 s each on 16 vCPUs (AMD EPYC, Intel Xeon).", "r²SCAN+rVV10 single point on a slab in our DFT code, with a search for lower electronic states, 2 runs (108 to 111 atoms): 227 to 802 s each on 16 vCPUs (AMD EPYC, Intel Xeon).", "optB88-vdW single point on a slab in our DFT code, with a search for lower electronic states, 2 runs (108 to 111 atoms): 85 to 95 s each on 16 vCPUs (AMD EPYC, Intel Xeon).", "RPBE single point on a slab in our DFT code, with a search for lower electronic states, 2 runs (108 to 111 atoms): 122 to 123 s each on 16 vCPUs (Intel Xeon).", "searches for saddles and their ends with a learned potential, and not DFT (111 atoms): 18 s on one shared H100.", "rev-vdW-DF2 force constants of an adsorbate by finite differences in our DFT code (111 atoms): 552 s on 16 vCPUs (Intel Xeon)."]}